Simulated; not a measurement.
{"material": "Nb₃Pt on AlP(001)", "family": "metallic compounds on III–V and II–VI semiconductors", "design": {"semiconductor": "AlP", "face": "(001)", "contact": "Nb3Pt"}, "name": "Nb₃Pt on AlP(001)", "semiconductor": "AlP", "semiconductor_face": "(001)", "contact": "Nb3Pt", "contact_structure": "relaxed from COD 1538015", "contact_space_group": "Pm-3n", "spin": "none, so any magnetic order is left out", "terminating_element": null, "segregated_element": null, "method": "Periodic cells of alternating semiconductor and contact, each with two interfaces and its own orientation of the contact, which takes the strain. The learned potential PET-MAD chose each cell's endings and arrangement. Our DFT code then relaxed all but the semiconductor's middle in r²SCAN (PAW, 480 eV). A barrier joins r²SCAN's Fermi level to the bulk's HSE06 band edges through the electrostatic potential in that middle, with spin–orbit coupling in the valence edge. It and the interface energy are means of the cell's two interfaces. The interface energy is against the bulk semiconductor and the strained contact, whose strain energy is the learned potential's, at the chemical potentials given, which are in the middle of any range that is left free, and against the pure element for any added atoms. That with no reservoir has each cell at the potentials that favour it least, of those that the two crystals allow. A relaxation has settled once its forces are under 0.12 eV/Å and the next step promises under 0.03 eV, or once they are under 0.35 eV/Å and two steps have gained under 0.03 eV.", "check_against_measurements": {"summary": "This method failed its comparison with measurements on such contacts. Against 47 published barriers of cleanly laid contacts on III–V crystals, nearly all pure metals and two on an antimony-covered face, it was 0.30 eV off (root mean square), and 0.19 eV too low on average. The difference between two contacts on one crystal was 0.22 eV off, which is worse than the 0.17 eV of predicting none, though the difference between two semiconductors under one metal did beat that. These compounds, the ordered alloys and interface energies are unchecked. So these values are this method's, and aren't known to be a real contact's.", "properties": {}}, "notes": ["every interface is clean and at 0 K; the search lets the outer 3 to 4 Å of each crystal mix, which for a reactive metal can take up most or all of the contact, as that may be only 11 Å thick", "the search is short and can miss the lowest arrangement, and the barriers have no image lowering or band bending", "the k-mesh is shifted to leave out the zone's centre, so states at a band's very edge aren't sampled; a negative barrier means that the Fermi level lies in the band, and its size is rough", "VASP supplied the band edges' small steps from the k-mesh to the true extrema, and the spin–orbit shift"], "caution": "Some of these results are doubtful; see the notes after them.", "electron_barrier_eV": 0.59, "hole_barrier_eV": 1.67, "hse06_band_gap_eV": 2.26, "interface_energy_J_per_m2": 0.82, "interface_energy_with_no_reservoir_J_per_m2": 1.3, "values_are": "means over the cells", "cells_without_a_result": 0, "barrier_standard_error_eV": 0.17, "barrier_standard_error_is": "from the difference between a cell's two interfaces", "chemical_potentials_against_the_elements_eV": {"Al": -0.75, "P": -0.75, "Nb": -0.3, "Pt": -0.91}, "cells": [{"contact_face": "(210)", "contact_strains_percent": [5.8, -5.3], "area_angstrom2": 59.9, "formula": "Al32Nb33P35Pt12", "electron_barrier_eV": 0.58, "hole_barrier_eV": 1.68, "interface_energy_J_per_m2": 0.9, "rough_electron_barriers_at_the_semiconductors_upper_and_lower_faces_from_the_field_in_its_middle_eV": [0.86, 0.3], "depth_of_the_deepest_atom_whose_bonding_differs_from_the_bulks_angstrom": 4.1, "k_mesh": [6, 2, 1], "largest_force_eV_per_angstrom": 0.091, "relaxation_settled": true, "thickest_mixed_layer_angstrom": 2.3, "contact_atoms": 45, "contact_atoms_over_3.6_angstrom_from_the_semiconductors": 21, "structure_from_the_learned_potential": {"lattice_angstrom": [[3.869, 3.869, 0.0], [-7.738, 7.738, 0.0], [3.322, -2.157, 34.967]], "species": ["Nb", "Pt", "Nb", "Nb", "Pt", "Nb", "Nb", "Nb", "Nb", "Pt", "P", "P", "P", "Nb", "P", "Nb", "Al", "Al", "Al", "Al", "P", "P", "P", "P", "Al", "Al", "Al", "Al", "P", "P", "P", "P", "Al", "Al", "Al", "Al", "P", "P", "P", "P", "Al", "Al", "Al", "Al", "P", "P", "P", "P", "Al", "Al", "Al", "Al", "P", "P", "P", "P", "Al", "Al", "Al", "Al", "P", "P", "P", "P", "Al", "Al", "Al", "Al", "P", "P", "P", "P", "Al", "Al", "Al", "Nb", "Al", "P", "P", "Nb", "Pt", "Pt", "Nb", "Nb", "P", "Nb", "Pt", "Nb", "Nb", "Pt", "Nb", "Nb", "Nb", "Pt", "Nb", "Nb", "Nb", "Pt", "Nb", "Nb", "Nb", "Pt", "Nb", "Nb", "Nb", "Pt", "Nb", "Nb", "Nb", "Pt", "Nb", "Nb"], "cartesian_positions_angstrom": [[-0.687, 7.884, -14.075], [-3.79, 10.987, -13.554], [0.867, 6.305, -12.896], [-3.248, 8.437, -12.58], [-0.295, 3.61, -12.309], [-5.146, 6.529, -12.21], [-2.417, 5.563, -12.195], [-6.005, 9.321, -11.959], [2.443, 4.638, -11.622], [-0.966, 7.659, -11.222], [-3.769, 10.421, -11.058], [0.118, 5.404, -10.521], [-0.032, 2.185, -10.15], [-2.085, 3.69, -10.225], [-3.817, 5.536, -10.052], [-3.79, 8.002, -9.952], [-5.617, 9.822, -9.092], [-2.125, 9.922, -9.023], [-1.694, 6.191, -9.127], [-1.885, 1.696, -8.657], [-5.771, 7.885, -7.604], [-1.988, 7.896, -7.547], [-1.941, 3.914, -7.574], [1.956, 3.713, -7.386], [0.065, 0.005, -6.13], [-0.053, 3.853, -6.14], [-3.865, 3.89, -6.182], [-3.887, 7.735, -6.15], [0.0, 1.935, -4.788], [0.0, 5.804, -4.788], [-3.869, 5.804, -4.788], [-3.869, 9.673, -4.788], [-1.935, 9.673, -3.42], [1.935, 1.935, -3.42], [1.935, 5.804, -3.42], [-1.935, 5.804, -3.42], [-5.804, 7.738, -2.052], [1.935, 3.869, -2.052], [-1.935, 3.869, -2.052], [-1.935, 7.738, -2.052], [-3.869, 3.869, -0.684], [-3.869, 7.738, -0.684], [0.0, 0.0, -0.684], [0.0, 3.869, -0.684], [-3.869, 5.804, 0.684], [-3.869, 9.673, 0.684], [0.0, 1.935, 0.684], [0.0, 5.804, 0.684], [1.935, 5.804, 2.052], [-1.935, 5.804, 2.052], [-5.804, 5.804, 2.052], [1.935, 1.935, 2.052], [-1.935, 3.869, 3.42], [-1.935, 7.738, 3.42], [-5.804, 7.738, 3.42], [1.935, 3.869, 3.42], [0.0, 0.0, 4.788], [0.0, 3.869, 4.788], [-3.869, 3.869, 4.788], [-3.869, 7.738, 4.788], [0.043, 1.934, 6.179], [0.023, 5.815, 6.156], [-3.893, 5.81, 6.158], [-3.917, 9.656, 6.16], [-1.93, 5.77, 7.486], [-5.858, 5.859, 7.495], [-1.898, 1.965, 7.524], [-5.796, 9.638, 7.635], [-2.012, 7.758, 8.763], [2.029, 3.922, 8.837], [-1.88, 3.89, 8.907], [-5.895, 7.632, 9.094], [-3.99, 3.99, 10.091], [-3.772, 7.577, 10.29], [-0.162, 0.499, 10.516], [0.979, 3.38, 11.017], [-1.618, 4.388, 11.268], [-4.753, 9.618, 11.354], [0.281, 5.947, 11.558], [-6.189, 6.4, 11.702], [-3.591, 5.692, 11.813], [-1.27, 2.005, 12.212], [1.236, 1.282, 13.182], [-3.676, 8.14, 13.199], [-1.214, 8.671, 13.401], [3.107, 3.341, 13.374], [-1.526, 6.233, 13.493], [0.285, 4.19, 13.461], [-2.884, 3.617, 13.83], [-5.984, 6.656, 14.601], [-1.339, 1.939, 15.122], [-4.416, 8.845, 15.647], [-3.471, 5.956, 15.624], [1.391, 3.006, 15.709], [-1.573, 7.892, 15.793], [-0.571, 5.001, 15.732], [0.195, 0.36, 16.253], [-2.881, 3.417, 16.822], [-5.974, 6.508, 17.474], [-1.329, 5.723, 18.044], [-0.34, 2.803, 17.992], [-3.296, 7.632, 18.034], [1.581, 4.741, 18.018], [-5.166, 9.6, 18.071], [-4.393, 4.97, 18.603], [0.251, 0.284, 19.182], [-2.829, 3.356, 19.72], [1.813, 2.598, 20.367], [-4.959, 7.483, 20.471], [-0.175, 4.473, 20.292], [-3.007, 9.369, 20.404], [-2.132, 6.505, 20.415]]}, "structure_relaxed_in_r2scan": {"lattice_angstrom": [[3.869, 3.869, 0.0], [-7.738, 7.738, 0.0], [3.436, -2.085, 34.993]], "species": ["Nb", "Pt", "Nb", "Nb", "Pt", "Nb", "Nb", "Nb", "Nb", "Pt", "P", "P", "P", "Nb", "P", "Nb", "Al", "Al", "Al", "Al", "P", "P", "P", "P", "Al", "Al", "Al", "Al", "P", "P", "P", "P", "Al", "Al", "Al", "Al", "P", "P", "P", "P", "Al", "Al", "Al", "Al", "P", "P", "P", "P", "Al", "Al", "Al", "Al", "P", "P", "P", "P", "Al", "Al", "Al", "Al", "P", "P", "P", "P", "Al", "Al", "Al", "Al", "P", "P", "P", "P", "Al", "Al", "Al", "Nb", "Al", "P", "P", "Nb", "Pt", "Pt", "Nb", "Nb", "P", "Nb", "Pt", "Nb", "Nb", "Pt", "Nb", "Nb", "Nb", "Pt", "Nb", "Nb", "Nb", "Pt", "Nb", "Nb", "Nb", "Pt", "Nb", "Nb", "Nb", "Pt", "Nb", "Nb", "Nb", "Pt", "Nb", "Nb"], "cartesian_positions_angstrom": [[-0.741, 7.783, -14.059], [-3.815, 10.939, -13.533], [0.768, 6.143, -12.866], [-3.295, 8.355, -12.59], [-0.355, 3.438, -12.412], [-5.18, 6.437, -12.178], [-2.428, 5.491, -12.157], [-6.033, 9.221, -11.938], [2.354, 4.586, -11.528], [-0.99, 7.607, -11.24], [-3.789, 10.414, -11.069], [0.108, 5.429, -10.375], [-0.038, 2.224, -10.194], [-2.089, 3.645, -10.247], [-3.829, 5.489, -10.02], [-3.761, 7.968, -9.979], [-5.65, 9.795, -9.103], [-2.132, 9.917, -9.055], [-1.732, 6.076, -8.986], [-1.902, 1.703, -8.632], [-5.763, 7.865, -7.604], [-1.995, 7.906, -7.557], [-1.93, 3.916, -7.551], [1.98, 3.693, -7.394], [0.082, 0.003, -6.138], [-0.027, 3.853, -6.144], [-3.881, 3.894, -6.195], [-3.882, 7.733, -6.154], [0.0, 1.935, -4.788], [0.0, 5.804, -4.788], [-3.869, 5.804, -4.788], [-3.869, 9.673, -4.788], [-1.935, 9.673, -3.42], [1.935, 1.935, -3.42], [1.935, 5.804, -3.42], [-1.935, 5.804, -3.42], [-5.804, 7.738, -2.052], [1.935, 3.869, -2.052], [-1.935, 3.869, -2.052], [-1.935, 7.738, -2.052], [-3.869, 3.869, -0.684], [-3.869, 7.738, -0.684], [0.0, 0.0, -0.684], [0.0, 3.869, -0.684], [-3.869, 5.804, 0.684], [-3.869, 9.673, 0.684], [0.0, 1.935, 0.684], [0.0, 5.804, 0.684], [1.935, 5.804, 2.052], [-1.935, 5.804, 2.052], [-5.804, 5.804, 2.052], [1.935, 1.935, 2.052], [-1.935, 3.869, 3.42], [-1.935, 7.738, 3.42], [-5.804, 7.738, 3.42], [1.935, 3.869, 3.42], [0.0, 0.0, 4.788], [0.0, 3.869, 4.788], [-3.869, 3.869, 4.788], [-3.869, 7.738, 4.788], [0.051, 1.936, 6.177], [0.017, 5.808, 6.145], [-3.909, 5.815, 6.144], [-3.922, 9.656, 6.151], [-1.949, 5.786, 7.465], [-5.872, 5.837, 7.494], [-1.905, 1.958, 7.514], [-5.783, 9.646, 7.647], [-2.006, 7.744, 8.774], [2.096, 3.93, 8.853], [-1.942, 3.904, 8.839], [-5.874, 7.627, 9.081], [-3.966, 3.955, 10.093], [-3.76, 7.519, 10.296], [-0.032, 0.53, 10.538], [1.127, 3.422, 11.074], [-1.5, 4.373, 11.164], [-4.699, 9.551, 11.331], [0.407, 5.915, 11.498], [-6.117, 6.318, 11.672], [-3.501, 5.636, 11.812], [-1.112, 2.068, 12.23], [1.319, 1.24, 13.212], [-3.641, 8.1, 13.17], [-1.186, 8.666, 13.399], [3.157, 3.336, 13.317], [-1.539, 6.163, 13.583], [0.404, 4.235, 13.462], [-2.875, 3.581, 13.749], [-5.946, 6.634, 14.628], [-1.263, 1.938, 15.098], [-4.348, 8.803, 15.658], [-3.441, 5.934, 15.707], [1.467, 2.966, 15.724], [-1.529, 7.844, 15.786], [-0.461, 4.947, 15.747], [0.237, 0.328, 16.293], [-2.82, 3.407, 16.824], [-5.943, 6.467, 17.48], [-1.281, 5.687, 18.064], [-0.273, 2.786, 18.013], [-3.232, 7.609, 18.069], [1.638, 4.728, 18.023], [-5.125, 9.54, 18.081], [-4.333, 4.944, 18.616], [0.294, 0.269, 19.21], [-2.768, 3.341, 19.757], [1.872, 2.606, 20.387], [-4.929, 7.444, 20.463], [-0.116, 4.462, 20.325], [-2.945, 9.331, 20.431], [-2.07, 6.494, 20.44]]}}, {"contact_face": "(100)", "contact_strains_percent": [5.8, 5.8], "area_angstrom2": 59.9, "formula": "Al32Nb31P37Pt10", "electron_barrier_eV": 0.6, "hole_barrier_eV": 1.66, "interface_energy_J_per_m2": 0.74, "rough_electron_barriers_at_the_semiconductors_upper_and_lower_faces_from_the_field_in_its_middle_eV": [0.79, 0.41], "depth_of_the_deepest_atom_whose_bonding_differs_from_the_bulks_angstrom": 4.1, "k_mesh": [4, 4, 1], "largest_force_eV_per_angstrom": 0.08, "relaxation_settled": true, "thickest_mixed_layer_angstrom": 2.4, "contact_atoms": 41, "contact_atoms_over_3.6_angstrom_from_the_semiconductors": 20, "structure_from_the_learned_potential": {"lattice_angstrom": [[7.738, 0.0, 0.0], [0.0, 7.738, 0.0], [-3.209, 0.304, 35.587]], "species": ["Nb", "Nb", "Pt", "Nb", "Pt", "Nb", "Nb", "Nb", "Nb", "Nb", "P", "P", "P", "P", "Nb", "Al", "Al", "Al", "Al", "P", "P", "P", "P", "Al", "Al", "Al", "Al", "P", "P", "P", "P", "Al", "Al", "Al", "Al", "P", "P", "P", "P", "Al", "Al", "Al", "Al", "P", "P", "P", "P", "Al", "Al", "Al", "Al", "P", "P", "P", "P", "Al", "Al", "Al", "Al", "P", "P", "P", "P", "Al", "Al", "Al", "Al", "P", "P", "P", "P", "Al", "Al", "Al", "Al", "P", "P", "Nb", "P", "P", "Nb", "Pt", "Pt", "Nb", "Nb", "P", "Nb", "Nb", "Pt", "Pt", "Nb", "Nb", "Nb", "Nb", "Nb", "Nb", "Pt", "Pt", "Nb", "Nb", "Nb", "Nb", "Nb", "Nb", "Pt", "Pt", "Nb", "Nb", "Nb", "Nb"], "cartesian_positions_angstrom": [[6.157, 0.865, -13.731], [2.241, 4.668, -13.448], [0.288, 6.716, -12.71], [1.311, 1.843, -12.52], [4.284, 2.7, -12.489], [3.31, 7.758, -12.56], [7.045, 3.675, -12.372], [5.223, 5.713, -12.583], [6.147, 0.652, -11.24], [1.239, 4.402, -10.527], [6.969, 5.874, -10.625], [3.154, 5.671, -11.235], [3.725, 1.507, -10.481], [0.152, 2.136, -10.229], [1.462, 7.532, -10.349], [5.454, 5.828, -8.762], [5.719, 1.874, -8.881], [2.133, 1.968, -8.767], [2.916, 5.847, -8.739], [1.94, 3.964, -7.599], [5.835, 7.756, -7.447], [5.819, 3.818, -7.559], [1.896, 7.71, -7.553], [3.898, 3.872, -6.163], [3.872, 0.005, -6.15], [-0.004, 3.867, -6.167], [0.008, -0.002, -6.119], [3.869, 5.804, -4.788], [3.869, 1.935, -4.788], [0.0, 5.804, -4.788], [0.0, 1.935, -4.788], [5.804, 1.935, -3.42], [5.804, 5.804, -3.42], [1.935, 1.935, -3.42], [1.935, 5.804, -3.42], [5.804, 3.869, -2.052], [5.804, 0.0, -2.052], [1.935, 3.869, -2.052], [1.935, 0.0, -2.052], [0.0, 0.0, -0.684], [0.0, 3.869, -0.684], [3.869, 0.0, -0.684], [3.869, 3.869, -0.684], [0.0, 1.935, 0.684], [0.0, 5.804, 0.684], [3.869, 1.935, 0.684], [3.869, 5.804, 0.684], [1.935, 5.804, 2.052], [1.935, 1.935, 2.052], [5.804, 5.804, 2.052], [5.804, 1.935, 2.052], [1.935, 0.0, 3.42], [1.935, 3.869, 3.42], [5.804, 0.0, 3.42], [5.804, 3.869, 3.42], [3.869, 3.869, 4.788], [3.869, 0.0, 4.788], [7.738, 3.869, 4.788], [7.738, 0.0, 4.788], [3.871, 5.791, 6.139], [3.869, 1.945, 6.167], [7.727, 5.814, 6.178], [7.739, 1.928, 6.17], [1.955, 5.815, 7.518], [5.77, 5.781, 7.538], [5.804, 1.932, 7.539], [1.934, 1.915, 7.549], [1.868, 3.888, 8.898], [2.204, 7.715, 8.871], [5.838, 3.862, 8.929], [5.675, 7.724, 8.924], [0.077, 7.614, 9.727], [3.84, 3.873, 10.154], [7.743, 3.921, 10.378], [5.395, 0.451, 11.295], [0.06, 1.747, 11.348], [3.643, 5.786, 11.501], [2.112, 0.106, 11.536], [3.669, 2.022, 11.664], [0.084, 5.945, 11.703], [4.015, 3.915, 13.211], [1.261, 2.869, 13.16], [4.874, 6.694, 13.245], [7.445, 0.235, 13.302], [1.925, 5.864, 13.405], [6.032, 2.408, 13.889], [6.833, 4.85, 14.172], [2.981, 1.008, 14.227], [4.749, 2.992, 15.804], [1.0, 7.006, 15.689], [7.815, 2.129, 15.658], [3.939, 5.906, 15.696], [1.991, 4.026, 15.595], [5.806, 0.171, 15.651], [6.838, 5.01, 16.846], [2.942, 1.098, 16.816], [1.051, 3.066, 18.134], [4.861, 6.996, 18.126], [7.732, 0.15, 18.131], [3.934, 4.069, 18.173], [5.891, 2.137, 18.2], [1.942, 5.932, 18.119], [6.815, 5.009, 19.408], [2.915, 1.141, 19.335], [4.831, 3.081, 20.673], [1.055, 6.954, 20.563], [7.741, 2.194, 20.617], [3.974, 5.857, 20.567], [1.93, 4.089, 20.68], [5.927, 0.114, 20.612]]}, "structure_relaxed_in_r2scan": {"lattice_angstrom": [[7.738, 0.0, 0.0], [0.0, 7.738, 0.0], [-2.942, 0.308, 35.652]], "species": ["Nb", "Nb", "Pt", "Nb", "Pt", "Nb", "Nb", "Nb", "Nb", "Nb", "P", "P", "P", "P", "Nb", "Al", "Al", "Al", "Al", "P", "P", "P", "P", "Al", "Al", "Al", "Al", "P", "P", "P", "P", "Al", "Al", "Al", "Al", "P", "P", "P", "P", "Al", "Al", "Al", "Al", "P", "P", "P", "P", "Al", "Al", "Al", "Al", "P", "P", "P", "P", "Al", "Al", "Al", "Al", "P", "P", "P", "P", "Al", "Al", "Al", "Al", "P", "P", "P", "P", "Al", "Al", "Al", "Al", "P", "P", "Nb", "P", "P", "Nb", "Pt", "Pt", "Nb", "Nb", "P", "Nb", "Nb", "Pt", "Pt", "Nb", "Nb", "Nb", "Nb", "Nb", "Nb", "Pt", "Pt", "Nb", "Nb", "Nb", "Nb", "Nb", "Nb", "Pt", "Pt", "Nb", "Nb", "Nb", "Nb"], "cartesian_positions_angstrom": [[6.14, 0.823, -13.78], [2.231, 4.672, -13.542], [0.34, 6.533, -12.714], [1.239, 1.778, -12.529], [4.188, 2.675, -12.633], [3.257, 7.716, -12.487], [7.015, 3.656, -12.397], [5.216, 5.742, -12.619], [6.119, 0.634, -11.298], [1.183, 4.406, -10.523], [6.939, 5.918, -10.626], [3.177, 5.533, -11.268], [3.74, 1.521, -10.495], [0.114, 2.136, -10.244], [1.404, 7.537, -10.351], [5.421, 5.847, -8.753], [5.719, 1.883, -8.899], [2.117, 1.971, -8.816], [2.877, 5.83, -8.762], [1.935, 3.949, -7.606], [5.833, 7.771, -7.448], [5.807, 3.826, -7.56], [1.912, 7.722, -7.564], [3.889, 3.862, -6.17], [3.869, 0.008, -6.16], [-0.01, 3.864, -6.18], [0.015, 0.004, -6.135], [3.869, 5.804, -4.788], [3.869, 1.935, -4.788], [0.0, 5.804, -4.788], [0.0, 1.935, -4.788], [5.804, 1.935, -3.42], [5.804, 5.804, -3.42], [1.935, 1.935, -3.42], [1.935, 5.804, -3.42], [5.804, 3.869, -2.052], [5.804, 0.0, -2.052], [1.935, 3.869, -2.052], [1.935, 0.0, -2.052], [0.0, 0.0, -0.684], [0.0, 3.869, -0.684], [3.869, 0.0, -0.684], [3.869, 3.869, -0.684], [0.0, 1.935, 0.684], [0.0, 5.804, 0.684], [3.869, 1.935, 0.684], [3.869, 5.804, 0.684], [1.935, 5.804, 2.052], [1.935, 1.935, 2.052], [5.804, 5.804, 2.052], [5.804, 1.935, 2.052], [1.935, 0.0, 3.42], [1.935, 3.869, 3.42], [5.804, 0.0, 3.42], [5.804, 3.869, 3.42], [3.869, 3.869, 4.788], [3.869, 0.0, 4.788], [7.738, 3.869, 4.788], [7.738, 0.0, 4.788], [3.864, 5.791, 6.141], [3.89, 1.944, 6.165], [7.726, 5.813, 6.163], [7.749, 1.931, 6.164], [1.94, 5.816, 7.52], [5.778, 5.791, 7.536], [5.827, 1.935, 7.553], [1.952, 1.904, 7.546], [1.875, 3.877, 8.882], [2.196, 7.71, 8.868], [5.858, 3.88, 8.926], [5.701, 7.725, 8.939], [0.093, 7.663, 9.781], [3.849, 3.944, 10.131], [7.763, 3.913, 10.389], [5.287, 0.419, 11.296], [0.012, 1.751, 11.385], [3.776, 5.86, 11.504], [2.119, 0.113, 11.558], [3.606, 2.107, 11.644], [0.282, 5.876, 11.756], [4.315, 3.956, 13.183], [1.603, 2.678, 13.159], [5.158, 6.636, 13.268], [7.55, 0.168, 13.325], [2.123, 5.873, 13.448], [6.129, 2.341, 13.96], [7.073, 4.732, 14.168], [3.6, 1.121, 14.187], [4.952, 3.167, 15.869], [1.167, 6.943, 15.695], [8.006, 2.098, 15.641], [4.114, 5.927, 15.706], [2.186, 3.977, 15.546], [6.038, 0.202, 15.699], [7.12, 5.012, 16.853], [3.14, 1.057, 16.804], [1.292, 3.128, 18.126], [5.137, 6.928, 18.134], [8.037, 0.18, 18.156], [4.104, 4.026, 18.218], [6.128, 2.111, 18.209], [2.22, 5.962, 18.144], [7.036, 5.004, 19.43], [3.158, 1.121, 19.353], [5.058, 3.142, 20.722], [1.203, 6.958, 20.625], [7.966, 2.149, 20.613], [4.14, 5.9, 20.594], [2.158, 4.069, 20.682], [6.071, 0.195, 20.628]]}}], "notes_on_the_results": {"notes": ["in cells 1 and 2 the two interfaces together are rich in the semiconductor's anions, as the search could choose among a face's endings and add atoms; a real contact with fewer to draw on could have another barrier", "in all of its cells the two crystals have mixed, so the interface isn't abrupt: the barrier there is that of the mixed layer found, and not of the contact's own crystal and face, and the interface energy includes the heat of that reaction, as far as this thin cell and short search let it go", "the search could add or remove atoms at the chemical potentials given, as if from a reservoir, and the interface energy includes what that gained; had the two crystals been their only source, with pure elements left over, the same cells would give 1.30 J/m², or less if those elements reacted in turn"]}, "run_times": ["structure search with the learned potential PET-MAD, 2 runs (110 to 112 atoms): 347 to 489 s each on 16 vCPUs (Intel Xeon).", "r²SCAN relaxation in our DFT code, 2 runs (110 to 112 atoms): 143 to 161 s each on 16 vCPUs (AMD EPYC).", "r²SCAN single point in our DFT code (112 atoms): 332 s on 16 vCPUs (AMD EPYC).", "r²SCAN single point in our DFT code (110 atoms): 104 s on 16 vCPUs (AMD EPYC)."]}